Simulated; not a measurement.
{"formula": "C13H8Cl2N6O2", "space_group": "P-1", "property": "spin–orbit splittings at the band edges", "method": {"name": "r²SCAN with spin–orbit coupling", "program": "dft", "known_error": "In our tests on 11 semiconductors with no atom heavier than tellurium, r²SCAN's split-off energies were typically 5% under the measured ones (in Carrier and Wei, arXiv:cond-mat/0403409), while its gaps are usually too narrow, and its spin splittings have had only one test against measurement (Sakano et al., arXiv:1205.3005)."}, "notes": ["The bands, and so the gap, were made self-consistent with spin–orbit coupling, with no atom moved.", "The crystal has an inversion, which with time reversal keeps every level twofold, so no band's spins are split.", "Coordinates of k are in the reciprocal axes of the conventional cell."], "caution": "The crystal's structure or ground state is in some doubt; see the notes after the results.", "structure": {"cell": {"a": 6.268, "b": 7.369, "c": 14.882, "alpha": 95.07, "beta": 97.23, "gamma": 90.49}, "sites": [["C", "2i", 0.0477, 0.1407, 0.4122], ["C", "2i", 0.0233, 0.2525, 0.9462], ["C", "2i", 0.0791, 0.7572, 0.8757], ["C", "2i", 0.096, 0.6608, 0.4386], ["C", "2i", 0.1175, 0.2881, 0.5634], ["C", "2i", 0.1159, 0.3238, 0.1066], ["C", "2i", 0.1734, 0.8219, 0.039], ["C", "2i", 0.164, 0.8032, 0.5911], ["C", "2i", 0.1897, 0.1875, 0.4902], ["C", "2i", 0.1665, 0.3262, 0.018], ["C", "2i", 0.2225, 0.8267, 0.9514], ["C", "2i", 0.237, 0.7054, 0.5171], ["C", "2i", 0.2962, 0.8438, 0.7593], ["H", "2i", 0.0041, 0.71, 0.7403], ["H", "2i", 0.1016, 0.0584, 0.3556], ["H", "2i", 0.1509, 0.5851, 0.3804], ["H", "2i", 0.2869, 0.8771, 0.096], ["H", "2i", 0.317, 0.3883, 0.0073], ["H", "2i", 0.3537, 0.1418, 0.4942], ["H", "2i", 0.3736, 0.8861, 0.9396], ["H", "2i", 0.4023, 0.6621, 0.5218], ["O", "2i", 0.2418, 0.4045, 0.258], ["O", "2i", 0.4256, 0.4927, 0.1559], ["N", "2i", 0.1234, 0.7657, 0.788], ["N", "2i", 0.2703, 0.4122, 0.1772], ["N", "2i", 0.3113, 0.8543, 0.6697], ["N", "2i", 0.4037, 0.0295, 0.255], ["N", "2i", 0.4742, 0.9166, 0.8069], ["N", "2i", 0.504, 0.9349, 0.6635], ["Cl", "2i", 0.0876, 0.2572, 0.8368], ["Cl", "2i", 0.2999, 0.3551, 0.6581]], "relaxed_in": "r²SCAN+rVV10", "starting_structure": "a measured one from the Crystallography Open Database"}, "values": {"r²SCAN_gap_without_the_coupling_eV": 1.93, "r²SCAN_gap_with_the_coupling_eV": 1.93, "valence_top_at": "zone-boundary point k = (0.5, −0.5, 0)", "conduction_bottom_at": "zone-boundary point k = (0, 0, 0.5)", "valence_spin_splitting_meV": 0, "valence_spin_splitting_coefficient_α_eV_Å": 0, "conduction_spin_splitting_meV": 0, "conduction_spin_splitting_coefficient_α_eV_Å": 0}, "ground_state": {"method": "r²SCAN+rVV10", "program": "dft", "energy_above_hull_meV_per_atom": 430, "magnetic_order": "none"}, "notes_on_the_results": {"notes": ["Without the coupling, neither edge is a threefold level that lies clear of the other bands, so no split-off energy is given.", "The remaining notes are on the crystal's structure and ground state.", "Its volume ends 7% smaller than in the measured structure from which it began. The calculation leaves out thermal and zero-point expansion.", "In our tests on crystals of molecules, so narrow a gap in r²SCAN+rVV10 was typically 25 to 40% narrower than HSE06's, which may itself be too narrow."]}, "run_times": {"this_property": ["r²SCAN single point, 2 runs (62 atoms): 18 s (18 k-points) and 43 s (60 k-points) on 16 vCPUs (Intel Xeon).", "r²SCAN single point with band energies, 2 runs (62 atoms, 18 k-points): 34 s (bands at 58 k-points) and 49 s (bands at 71 k-points) on 16 vCPUs (Intel Xeon).", "r²SCAN+SOC single point with band energies (62 atoms, 18 k-points, with a search for the band edges over many further k-points): 53 s on 16 vCPUs (Intel Xeon).", "Together these used 53 vCPU-minutes."]}}